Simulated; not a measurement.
{"formula": "CrSn2O5", "space_group": "P-1", "property": "plasma frequency and Fermi velocity", "method": {"name": "r²SCAN+U (U = 1 eV on Cr)", "program": "The DFT code and BoltzTraP2 26.3.1", "known_error": "In our tests on 28 metals, its plasma frequencies missed the measured ones by 13% in the median and were mostly too high, most of all in the magnets Fe and FeSn, at 1.7 and 2.6 times the measured."}, "notes": ["BoltzTraP2 interpolated the bands from 6325 irreducible k-points. The sums over the Fermi surface are at 300 K, without spin–orbit coupling. The plasma frequency is Drude's, unscreened. All electrons are taken to have one mean free path λ, which isn't calculated. Correlations that make electrons heavier are left out.", "These figures depend on the U, and this method can leave a real Mott insulator metallic.", "These are the figures of the magnetic order that is given, and can change much with that order.", "The remaining notes are on the crystal's structure and ground state.", "r²SCAN+U can choose the wrong magnetic order, or give one to a crystal that really has none.", "With a U, an order of the d orbitals can distort a crystal far more than it really does."], "caution": "The crystal's structure or ground state is in some doubt; see the notes after the results.", "values": {"plasma_frequency_eV": 0.97, "rms_fermi_velocity_1e5_m_per_s": 1.53, "resistivity_times_mean_free_path_1e-16_ohm_m2": 123, "lowest_plasma_frequency_eV": 0.72, "highest_plasma_frequency_eV": 1.32, "resistivity_times_mean_free_path_along_best_axis_1e-16_ohm_m2": 70.9, "resistivity_times_mean_free_path_along_worst_axis_1e-16_ohm_m2": 211}, "structure": {"cell": {"a": 5.45, "b": 5.788, "c": 7.447, "alpha": 107.42, "beta": 94.76, "gamma": 114.88}, "sites": [["Cr", "1a", 0, 0, 0], ["Cr", "1b", 0, 0, 0.5], ["Sn", "2i", 0.3609, 0.7314, 0.2777], ["Sn", "2i", 0.3641, 0.7373, 0.783], ["O", "2i", 0.0196, 0.3668, 0.1611], ["O", "2i", 0.2334, 0.0085, 0.2327], ["O", "2i", 0.2657, 0.8409, 0.5479], ["O", "2i", 0.3426, 0.3728, 0.6472], ["O", "2i", 0.4322, 0.1725, 0.9373]], "relaxed_in": "r²SCAN+U (U = 1 eV on Cr)", "starting_structure": "a calculated one from the Open Quantum Materials Database"}, "ground_state": {"method": "r²SCAN+U", "program": "dft", "energy_above_hull_meV_per_atom": 206, "magnetic_order": "antiferromagnetic"}, "notes_on_the_results": {"notes": ["The plasma frequency is 1.32 eV at 27° from the normal to the bc plane, 0.76 at 27° from the normal to the ac plane and 0.72 at 6° from [101], with a root mean square of 0.97. On their own k-mesh, these sums have 0.19 states per eV and atom at the Fermi level.", "The resistivity times λ is 70.9 × 10⁻¹⁶ Ω m² at 24° from the normal to the bc plane, 180 at 19° from [011] and 211 at 5° from [1−11], with a harmonic mean of 123.", "The remaining notes are on the crystal's structure and ground state.", "The crystal's relaxation began in space group C2/c with 16 atoms in the primitive cell, and didn't keep that symmetry.", "The ground state's Fermi level lies about 1.0 eV above a gap of about 0.4 eV, with 4 electrons between them for every 32 atoms.", "The crystal comes out as a metal with its U, which suits insulators: a U favours moments, and an order of charges or orbitals that would open a gap can be missed."]}, "run_times": {"this_property": ["r²SCAN+U single point with band energies, 22 runs (32 atoms, 240 k-points, spin-polarised): from 94 s (bands at 114 k-points) to 5.0 min (bands at 632 k-points) on 16 vCPUs (AMD EPYC), summing to 88 min.", "BoltzTraP2, band interpolation and Boltzmann transport, 4 runs (32 atoms, 8 bands): from 4 s (114 irreducible k-points) to 31 s (2,246 irreducible k-points) on 4 vCPUs (AMD EPYC), summing to 45 s.", "BoltzTraP2, band interpolation and Boltzmann transport (32 atoms, 8 bands, 6,325 irreducible k-points): 88 s on 32 vCPUs (AMD EPYC).", "Together these used 24 vCPU-hours."]}}